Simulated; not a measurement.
{"formula": "KOH·4H2O", "space_group": "P2_1/c", "property": "electric field gradients and quadrupole couplings", "method": {"name": "r²SCAN+rVV10", "program": "dft", "known_error": "In our tests on 74 crystals, 83 quadrupole couplings of various elements lay typically 10% from the measured ones, and within 25% four times in five, though small ones can be far off."}, "notes": ["The gradients are for atoms at rest. Vzz is the tensor's principal value of largest size. A coupling is the size of eQVzz/h, for the isotope's tabulated quadrupole moment Q (Stone, IAEA, INDC(NDS)-0833, 2021). A site's number counts its element's sites in the structure's order.", "Our tests had no ²H. Where water or a CH₃, NH₃ or NH₄ group turns, a measured coupling is an average, and can be far smaller.", "The remaining notes are on the crystal's structure and ground state.", "The gap in r²SCAN+rVV10 is typically 20 to 30% too narrow, by our tests."], "caution": "Some of these results are doubtful; see the notes after them.", "values": {"sites": {"K": {"Vzz_1e21_V_per_m2": 2.65, "asymmetry": 0.49, "Vzz_axis": "at 28° to the line to its nearest atom, an H", "isotope": "39K", "quadrupole_coupling_size_MHz": 3.87, "highest_NQR_line_MHz": 2.01}, "O1": {"Vzz_1e21_V_per_m2": -13.4, "asymmetry": 0.88, "isotope": "17O", "quadrupole_coupling_size_MHz": 8.29, "highest_NQR_line_MHz": 2.24}, "O2": {"Vzz_1e21_V_per_m2": -12.0, "asymmetry": 0.85, "isotope": "17O", "quadrupole_coupling_size_MHz": 7.44, "highest_NQR_line_MHz": 2.02}, "O3": {"Vzz_1e21_V_per_m2": -11.6, "asymmetry": 0.96, "isotope": "17O", "quadrupole_coupling_size_MHz": 7.17, "highest_NQR_line_MHz": 1.91}, "O4": {"Vzz_1e21_V_per_m2": -11.0, "asymmetry": 0.8, "isotope": "17O", "quadrupole_coupling_size_MHz": 6.79, "highest_NQR_line_MHz": 1.85}, "O5": {"Vzz_1e21_V_per_m2": 11.5, "asymmetry": 0.07, "isotope": "17O", "quadrupole_coupling_size_MHz": 7.13, "highest_NQR_line_MHz": 2.14}, "H1": {"Vzz_1e21_V_per_m2": 3.28, "asymmetry": 0.1, "isotope": "2H", "quadrupole_coupling_size_MHz": 0.227, "highest_NQR_line_MHz": 0.176}, "H2": {"Vzz_1e21_V_per_m2": 3.77, "asymmetry": 0.11, "isotope": "2H", "quadrupole_coupling_size_MHz": 0.26, "highest_NQR_line_MHz": 0.202}, "H3": {"Vzz_1e21_V_per_m2": 3.2, "asymmetry": 0.15, "isotope": "2H", "quadrupole_coupling_size_MHz": 0.221, "highest_NQR_line_MHz": 0.174}, "H4": {"Vzz_1e21_V_per_m2": 2.98, "asymmetry": 0.14, "isotope": "2H", "quadrupole_coupling_size_MHz": 0.206, "highest_NQR_line_MHz": 0.162}, "H5": {"Vzz_1e21_V_per_m2": 2.74, "asymmetry": 0.1, "isotope": "2H", "quadrupole_coupling_size_MHz": 0.189, "highest_NQR_line_MHz": 0.147}, "H6": {"Vzz_1e21_V_per_m2": 3.37, "asymmetry": 0.1, "isotope": "2H", "quadrupole_coupling_size_MHz": 0.233, "highest_NQR_line_MHz": 0.18}, "H7": {"Vzz_1e21_V_per_m2": 2.63, "asymmetry": 0.13, "isotope": "2H", "quadrupole_coupling_size_MHz": 0.182, "highest_NQR_line_MHz": 0.142}, "H8": {"Vzz_1e21_V_per_m2": 2.58, "asymmetry": 0.13, "isotope": "2H", "quadrupole_coupling_size_MHz": 0.179, "highest_NQR_line_MHz": 0.14}, "H9": {"Vzz_1e21_V_per_m2": 4.1, "asymmetry": 0.01, "isotope": "2H", "quadrupole_coupling_size_MHz": 0.284, "highest_NQR_line_MHz": 0.214}}}, "structure": {"cell": {"a": 6.83, "b": 10.943, "c": 7.088, "beta": 98.21}, "sites": [["K", "4e", 0.0836, 0.1566, 0.1485], ["O", "4e", 0.0506, 0.0775, 0.7773], ["O", "4e", 0.1575, 0.6633, 0.0562], ["O", "4e", 0.3415, 0.1836, 0.4778], ["O", "4e", 0.3735, 0.6353, 0.5143], ["O", "4e", 0.4301, -0.0008, 0.717], ["H", "4e", 0.0298, 0.6027, 0.8426], ["H", "4e", 0.1789, 0.0552, 0.7431], ["H", "4e", 0.2393, 0.7364, 0.0458], ["H", "4e", 0.2535, 0.5998, 0.1094], ["H", "4e", 0.3849, 0.12, 0.5757], ["H", "4e", 0.4471, 0.2451, 0.4866], ["H", "4e", 0.3928, 0.5871, 0.3983], ["H", "4e", 0.4388, 0.585, 0.6239], ["H", "4e", 0.4767, 0.0483, 0.344]], "relaxed_in": "r²SCAN+rVV10", "starting_structure": "a measured one from the Crystallography Open Database"}, "ground_state": {"method": "r²SCAN+rVV10", "program": "dft", "energy_above_hull_meV_per_atom": 0, "magnetic_order": "none"}, "notes_on_the_results": {"notes": ["Where the asymmetry is near 1, Vzz's sign and axis say little.", "The remaining notes are on the crystal's structure and ground state.", "Its volume ends 6% smaller than in the measured structure from which it began. The calculation leaves out thermal and zero-point expansion."]}, "run_times": {"this_property": ["r²SCAN+rVV10 single point with electric field gradients (60 atoms, 84 k-points): 14 s on 16 vCPUs (AMD EPYC)."]}}